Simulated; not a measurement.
{"formula": "Cs2MnCl4", "space_group": "P2_1/m", "property": "band gap", "method": {"name": "HSE06, without phonons or spin–orbit coupling", "program": "dft"}, "notes": ["Excitations within a partly filled d shell can absorb light far below this gap.", "The remaining notes are on the crystal's structure and ground state.", "r²SCAN+U+rVV10 can choose the wrong magnetic order, or give one to a crystal that really has none."], "caution": "The crystal's structure or ground state is in some doubt; see the notes after the results.", "values": {"band_gap_eV": 5.35, "gap_type": "direct", "valence_top_at": "Γ", "conduction_bottom_at": "Γ", "least_direct_gap_eV": 5.35, "sizes_of_the_largest_moments_within_atomic_spheres_μB": {"Mn": 4.3}}, "measured": ["Measured on Cs2MnCl4 (α (low-temperature, K2NiF4 type), I4/mmm): ordered moment 4.9 μB (for Mn, 4.2 K, neutron diffraction)."], "structure": {"cell": {"a": 6.923, "b": 7.254, "c": 9.939, "beta": 111.24}, "sites": [["Cs", "2e", 0.1453, 0.25, 0.3963], ["Cs", "2e", 0.3098, 0.25, 0.9753], ["Mn", "2e", 0.6737, 0.25, 0.7654], ["Cl", "2e", 0.84, 0.25, 0.0237], ["Cl", "2e", 0.9163, 0.25, 0.6517], ["Cl", "4f", 0.5457, 0.4924, 0.2941]], "relaxed_in": "r²SCAN+U+rVV10 (U = 1.7 eV on Mn)", "starting_structure": "a calculated one from the Alexandria database"}, "ground_state": {"method": "r²SCAN+U+rVV10", "program": "dft", "energy_above_hull_meV_per_atom": 39, "band_gap_eV": 4.6, "magnetic_order": "antiferromagnetic", "kind_of_order_is_decided_in_this_method": false}, "notes_on_the_results": {"notes": ["The remaining notes are on the crystal's structure and ground state.", "The crystal lies 39 meV per atom above another structure of this formula, one from the Materials Project in space group I4/mmm.", "The magnetic order is undecided, since the lowest states are too close to rank with confidence.", "The gap depends on the order: in r²SCAN+U+rVV10 and on the same k-points, another state, with a net moment of 5.0 μB per formula unit, has a gap that is 0.16 eV narrower."], "on_the_method": {"known_error": "We have no test on such salts of divalent manganese, and in our tests on ten ionic halides without moments, to which it gave 4 to 6 eV, HSE06 was 1.1 to 2.6 eV narrower than the measured band gap."}}, "run_times": {"this_property": ["HSE06 single point with band energies (14 atoms, 12 k-points, bands at 6 k-points, spin-polarised): 53 s on 16 vCPUs (Intel Xeon)."]}}